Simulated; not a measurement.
{"formula": "Sr2Ti3O8", "space_group": "C2/m", "property": "point defect", "of": {"defect": "Cr on Ti's site", "site": ["Ti", "4h", 0, 0.2652, 0.5]}, "method": {"name": "r²SCAN supercell at one k-point, searched from several starting structures in PBEsol, corrected for its size, and set against HSE06's band edges", "program": "VASP 6.6.1, with our DFT code for the band edges and the permittivity, and pydefect 0.10.1 for the correction", "known_error": "Twenty-nine levels of Ti to Cu, nearly all in tetrahedral semiconductors, were 0.2 eV from measured ones on average, but both in gaps of over 3.5 eV were 0.8 too high; formation energies were 0.5 eV off for Schottky and Frenkel pairs, nearly all in halides, and a like calculation of neutral oxygen vacancies was 0.8 eV off."}, "notes": ["Only the nearest neighbours are listed, so longer bonds may be left out. In such a compound of Ti, HSE06's gap may be too wide as well as too narrow, and the levels' depths err with it. The edges' error also passes into the formation energies of charged states, and of those with a shallow or localised carrier.", "The remaining notes are on the crystal's structure and ground state.", "In a wide-gap oxide of Ti, V, Nb, Ta, Mo or W, the gap in r²SCAN is typically 0 to 15% below the measured edge of absorption, by our tests."], "caution": "Some of these results are doubtful; see the notes after them.", "values": {"host_band_gap_eV": 4.49, "stable_charges": [2, 1, 0, -1], "transition_levels": [{"charges": "+2/+1", "above_valence_band_eV": 1.5, "below_conduction_band_eV": 2.99}, {"charges": "+1/0", "above_valence_band_eV": 2.0, "below_conduction_band_eV": 2.5}, {"charges": "0/-1", "above_valence_band_eV": 2.32, "below_conduction_band_eV": 2.17}], "formation_energy_with_fermi_level_at_valence_band_top_eV": {"+2": -3.01, "+1": -1.5, "0": 0.49, "-1": 2.82}, "formation_energy_with_fermi_level_in_mid_gap_eV": 0.49, "growth_for_these_energies": {"favours_the_defect": "most", "chemical_potentials_from_elements_at_0_K_eV": {"Cr": -4.15, "Ti": -7.39}, "in_equilibrium_with": ["the phases into which the crystal would decompose, in its place", "solid SrTiO₃ from the Materials Project", "solid Cr₂O₃ from the Materials Project", "solid SrCrO₄ from the Materials Project"]}, "unpaired_electrons": {"+2": 0, "+1": 1, "0": 2, "-1": 3}, "capture_of_a_carrier": {"charge_before": -1, "captures": "hole", "zero_phonon_line_eV": 2.32, "relaxation_energy_eV": 1.07, "mean_phonon_energy_meV": 65, "huang_rhys_factor": 16.4, "classical_barrier_to_nonradiative_capture_eV": 0.36, "emission_peak_if_radiative_eV": 1.25, "emission_width_at_300_K_eV": 0.68}}, "structure": {"cell": {"a": 11.724, "b": 6.137, "c": 5.12, "beta": 110.07}, "sites": [["Sr", "4i", 0.2758, 0, 0.832], ["Ti", "2a", 0, 0, 0], ["Ti", "4h", 0, 0.2652, 0.5], ["O", "4i", 0.0947, 0, 0.3994], ["O", "4i", 0.3988, 0, 0.5316], ["O", "8j", 0.0961, 0.2176, 0.8861]], "relaxed_in": "r²SCAN", "starting_structure": "a calculated one, made by putting other elements into a structure from the Materials Project or the Crystallography Open Database and relaxing it with the learned potential PET-OMat"}, "ground_state": {"method": "r²SCAN", "program": "our DFT code", "energy_above_hull_meV_per_atom": 46, "magnetic_order": "none"}, "notes_on_the_results": {"notes": ["Charges from +2 to −2 were calculated, in a supercell of 65 atoms whose images lie 9.5 Å apart. There, at one mean-value k-point, away from Γ, VASP relaxed 28 defect structures with PBEsol, and then, with r²SCAN, the best at each charge that the defect held. A relaxation stops, often at its first step in the second functional, once it is predicted to gain under 4 meV more in the first or 8 meV in the second, and that gain is counted. One that runs out of steps may have up to 50 meV left. The size correction (after Kumagai and Oba) uses a static permittivity of 11 to 181 by axis. Of two sites it is on the one that is lowest at a charge of +2, by 0.35 eV in PBEsol. Its other charges were started only there, and on another site its levels may differ.", "Aligned by the mean electrostatic potential, HSE06's valence-band top lies 0.70 eV below r²SCAN's, and its conduction-band bottom 0.58 eV above r²SCAN's, whose gap is 3.22 eV with the supercell's settings. Unless it is said below, a deep level stays put while those edges move, so its depth changes by that edge's shift.", "At a charge of +2, it has 5 O at 1.63 to 1.92 Å, where Ti had 6 O at 1.91 to 2.13 Å (of which 1 O is now 2.94 Å away), and lies 0.3 Å off the site. At a charge of +1, with one unpaired electron and 82% of the atoms' spin on one Cr, it has 4 O at 1.73 to 1.76 Å, where Ti had 6 O at 1.91 to 2.13 Å (of which 2 O are now 2.35 to 2.66 Å away). At a charge of 0, with two unpaired electrons and 92% of the atoms' spin on one Cr, it has 6 O at 1.81 to 2.24 Å, where Ti had 6 O at 1.91 to 2.13 Å. At a charge of −1, with three unpaired electrons and 96% of the atoms' spin on one Cr, it has 6 O at 1.97 to 2.06 Å, where Ti had 6 O at 1.91 to 2.13 Å.", "These energies put the crystal 46 meV per atom above its competing phases of other formulas, so it is taken as level with them, which narrows the chemical potentials' range or fixes them.", "At a charge of −1 the defect can capture a hole from the valence-band top, which frees 2.32 eV. The atoms then move, by 2.4 amu^½ Å in mass-weighted distance, and give 1.07 eV to phonons, so the emission peaks at 1.25 eV. Of that relaxation, 0.42 eV is the correction for the cell's size, mostly for the ions' polarisation beyond it. The motion and its forces are only those within the cell. By the forces that set off that motion, the phonons' mean energy is 65 meV, and so the Huang–Rhys factor is 16. That makes the band 0.62 eV wide at half its height in the cold, and 0.68 eV at 300 K. The two states' parabolas cross 0.36 eV up, which is the classical barrier to capture without light. Any error in HSE06's gap passes into these energies. Stiff modes rule the phonons' mean energy, so the Huang–Rhys factor is a lower bound. This isn't the light of a transition within Cr's own d or f shells, which wasn't calculated. The hole is taken from its band's edge, though by this method it first traps itself in this crystal, by 0.87 eV, which would lower the zero-phonon line by as much. In our tests in GaN, this method's emission peaks were 0.15 to 0.9 eV too low.", "At a charge of 0 at least one starting structure didn't settle, or rearranged the whole cell, and is left out. Where Cr has a partly filled d or f shell, its levels are less sure, since r²SCAN misplaces such a shell.", "With the Fermi level at the valence-band top, the formation energy is 9.05 eV at a charge of −2. By these runs that charge is never stable, and in a larger cell the defect may not keep it.", "O₂ is taken as no richer than at 1000 K and 1 bar, and all else is at 0 K. With the Fermi level less than 1.50 eV above the valence-band top, or less than 1.68 eV below the conduction-band bottom, its energy is below zero, so it would form until it had pushed the Fermi level back."]}, "run_times": {"this_property": ["Our DFT code, r²SCAN single point (13 atoms, 60 k-points): 4 s on 4 vCPUs (AMD EPYC).", "Our DFT code, HSE06 single point with band energies (13 atoms, 30 k-points, bands at 10 k-points): 75 s on 16 vCPUs (AMD EPYC).", "Our DFT code, r²SCAN single point with band energies (13 atoms, 135 k-points, bands at 4 k-points): 9 s on 4 vCPUs (AMD EPYC).", "Our DFT code, r²SCAN DFPT Γ-point phonons, permittivity and Born charges with their ground state (13 atoms, 60 k-points, further k-points of its own for the field's response): 26 s on 16 vCPUs (AMD EPYC).", "Our DFT code, r²SCAN DFPT Γ-point phonons with their ground state (13 atoms, 216 k-points): 36 s on 16 vCPUs (AMD EPYC).", "pydefect, finite-size charge corrections, 24 runs: 3 to 4 s each on 4 vCPUs (AMD EPYC), summing to 76 s.", "Its runs, timed or not, include those on the perfect crystal, and any on an element, but not those behind its hull of competing phases."]}}